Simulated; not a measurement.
{"formula": "NiCu3", "space_group": "I4/mmm", "property": "optical response and colour of a metal", "method": {"name": "r²SCAN", "program": "dft", "known_error": "In our tests on 21 metals, its reflectance near 633 nm missed the measured one by 4 percentage points in the median, but by 19 to 28 in copper, TiN and AuAl₂, and in an earlier test by 38 in VN."}, "notes": ["The spectrum is that of independent particles, without local fields or spin–orbit coupling. The free electrons' damping isn't calculated, but taken as 0.1 eV. The transitions between bands are smeared by 0.1 eV, and their lifetimes, which would smooth peaks and dips, are left out.", "A reflectance is a flat surface's at normal incidence, and the colour is that of its mirror reflection in daylight. They and ε are means over polarisations. The film is free-standing and has that mean ε, and the sunlight is AM1.5G. The sphere is far smaller than the wavelength, and a value for a range is a mean over photon energy.", "r²SCAN puts the filled d bands of Cu too high, so any transitions from them begin too low, in a true metal by some tenths of an eV.", "The lowest plasmon is taken as the first energy at which ε₁ rises through zero with an ε₂ under 2, or under 5 if that zero is sharp. The strongest peak of energy loss can lie far higher. Over 8 eV ε₁ often grazes zero, so the plasmon can be many eV wide, and another zero could have counted. Its energy hasn't been tested against measurement."], "structure": {"cell": {"a": 3.573, "c": 13.938}, "sites": [["Ni", "4e", 0, 0, 0.1252], ["Cu", "4c", 0, 0.5, 0], ["Cu", "4d", 0, 0.5, 0.25], ["Cu", "4e", 0, 0, 0.3749]], "relaxed_in": "r²SCAN", "starting_structure": "a calculated one from the Alexandria database"}, "values": {"unscreened_plasma_energy_of_free_electrons_eV": 5.08, "least_unscreened_plasma_energy_over_polarisations_eV": 4.94, "polarisation_of_plasmon_and_onset": "none, as they are those of the mean ε", "lowest_plasmon_eV": 10.83, "interband_onset_eV": null, "reflectance_percent": {"450 nm": 59, "550 nm": 64, "633 nm": 65, "650 nm": 65}, "permittivity_at_633_nm": {"ε1": -9.9, "ε2": 18}, "interband_ε2": {"0.5 eV": 87, "0.75 eV": 67, "1 eV": 48, "1.25 eV": 32, "1.5 eV": 24, "2 eV": 18, "3 eV": 10, "5 eV": 4.9}, "plasmonic_quality_−ε1/ε2_at_633_nm": 0.54, "colour_CIELAB": {"L*": 84, "a*": -1, "b*": 4, "C*": 5}, "sunlight_absorbed_by_an_opaque_piece_percent": 31, "daylight_through_a_10_nm_film_percent": 25, "width_of_hyperbolic_range_eV": 0.0, "absorption_of_a_small_sphere_in_water_um2_per_um3": {"400 to 700 nm": 19, "700 to 1350 nm": 3.9}, "mean_interband_ε2_from_800_to_2500_nm": 50}, "ground_state": {"method": "r²SCAN", "program": "dft", "energy_above_hull_meV_per_atom": 24, "magnetic_order": "none"}, "notes_on_the_results": {"notes": ["The free electrons' plasma energy is 5.08 eV (5.2 across c and 4.9 along c). The mean ε₁ first rises through zero at 4.76 eV, but with an ε₂ of 4.0 that is too damped to count as a plasmon. With such a loss a zero counts only if its width is under a fifth of its energy, and this one's width is 1.11 eV. The lowest zero that is sharp, or has little loss, is the plasmon at 10.83 eV.", "Up to 8 eV, the mean ε₂ of the transitions between bands has a local peak of 9.2 at 5.3 eV. It is already over 1 at 0.3 eV, the lowest energy that is looked at, so no onset is given. A clear window, in which it stays under 1 just above the plasmon, is looked for only where the plasmon lies under 5 eV.", "At 633 nm, depending on the polarisation, it reflects 66% across c and 63% along c, a contrast of 2 points by the unrounded values.", "Between 0.5 and 5 eV, a small sphere of it in water absorbs with its most prominent peak at 4.44 eV, where its cross-section for each volume is 88 μm² per μm³ and ε is −1.7 + 4.6i for the polarisation that absorbs most. The sphere's plasmon needs ε₁ near −3.5 and a small ε₂."]}, "run_times": {"this_property": ["r²SCAN single point with independent-particle optics (8 atoms, 800 k-points, 40 empty bands): 21 min on 4 vCPUs (AMD EPYC)."]}}